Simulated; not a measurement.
{"formula": "Ca3Zn3Te2O12", "space_group": "Ia-3d", "property": "doping limits", "method": {"name": "r²SCAN supercells of the charged native defects, at one k-point, corrected for their size, and set against HSE06's band edges", "program": "VASP 6.6.1, with our DFT code for the band edges and the permittivity, and pydefect 0.10.1 for the correction", "known_error": "Where two crystals' limits differed by 0.75 eV or more, the one with the lower value had reached the higher measured carrier density in 26 of 26 p-type pairs, mostly against three oxides, and 36 of 47 n-type ones, and in wide gaps the limits can be too hopeful by 0.7 eV or more."}, "notes": ["A limit is the Fermi level at which the first of these native defects costs nothing, and says nothing of whether a dopant dissolves or is shallow.", "The remaining notes are on the crystal's structure and ground state.", "The gap in r²SCAN is typically 20 to 30% too narrow, by our tests."], "caution": "Some of these results are doubtful; see the notes after them.", "structure": {"cell": {"a": 12.575}, "sites": [["Ca", "24c", 0.125, 0, 0.25], ["Zn", "24d", 0.375, 0, 0.25], ["Te", "16a", 0, 0, 0], ["O", "96h", 0.0268, 0.0499, 0.6429]], "relaxed_in": "r²SCAN", "starting_structure": "a measured one from the Crystallography Open Database"}, "values": {"host_band_gap_eV": 4.23, "p_type_limit_above_valence_band_eV": 0.88, "n_type_limit_below_conduction_band_eV": -0.15, "growth_for_these_limits": "the best for each doping"}, "ground_state": {"method": "r²SCAN", "program": "our DFT code", "energy_above_hull_meV_per_atom": 0, "magnetic_order": "none"}, "notes_on_the_results": {"notes": ["The limits are from vacancies of Ca, Zn, Te and O; the vacancy of a whole TeO₆ ion; interstitial Ca, Zn, Te and O; the antisites O on Ca, O on Zn, O on Te, Ca on O, Zn on O, Te on O, Te on Ca, Te on Zn, Ca on Te and Zn on Te. Net charges are in brackets, with any spin. With its electrons paired, each is taken at its usual charges, or, if it has none, at growing charges of both signs, up to one that is too great for it, and beyond 4 only as far as its ions' full charges lead. Unpaired electrons are tried where one of those states has a level for them. A listed state needn't be the defect's stable one anywhere in the gap, and at a high charge may include carriers that the host traps beside it. No molecular ion was calculated as an interstitial. The supercell has 80 atoms, and its images lie 10.9 Å apart. There, at one mean-value k-point, away from Γ, VASP relaxed 127 defect structures with PBEsol, and then, with r²SCAN, each defect's best at each charge that it held. A relaxation stops, often at its first step in the second functional, once it is predicted to gain under 4 meV more in the first or 8 meV in the second, and that gain is counted. One that runs out of steps may have up to 50 meV left. The size correction (after Kumagai and Oba) uses a static permittivity of 10.1.", "Aligned by the mean electrostatic potential, HSE06's valence-band top lies 0.88 eV below r²SCAN's, and its conduction-band bottom 0.35 eV above r²SCAN's, whose gap is 3.00 eV with the supercell's settings. These values leave out spin–orbit coupling, which hardly changes the ground state's gap. The chemical potentials are bounded by the crystal's competing phases, calculated in our DFT code with r²SCAN at 0 K, and by O₂ at 1000 K and 1 bar, with free energies from CODATA and the NIST-JANAF tables. Any lower form of its own formula is ignored.", "p-type limit: 0.88 eV, counted from the valence-band top into the gap. With the Fermi level there, the O vacancy (2+) costs nothing. This is in the growth that favours p-type doping most, with chemical potentials, counted from the elements at 0 K, of −5.61 eV for Ca, −2.17 eV for Zn, −2.78 eV for Te and −1.10 eV for O, in equilibrium with O₂ gas at 1000 K and 1 bar, solid Ca₃TeO₆ (structure by analogy) and solid ZnO from the Materials Project.", "In that growth, with the Fermi level at the valence-band top, the formation energies, in the order in which the donors would pin it, are −1.77 eV for the O vacancy (2+), −1.62 eV for interstitial Zn (2+), −2.72 eV for Zn on O (4+), −2.27 eV for Ca on O (4+), −1.27 eV for Zn on O (3+, spin 1/2), −0.80 eV for interstitial Ca (2+), −1.56 eV for Te on Zn (4+), −1.01 eV for Te on Zn (3+, spin 1/2), −1.97 eV for interstitial Te (6+), −1.96 eV for the TeO₆ vacancy (6+), −1.11 eV for interstitial Te (4+), −1.19 eV for interstitial Te (5+, spin 1/2), −0.68 eV for Ca on O (3+, spin 1/2), −1.18 eV for Te on O (6+), −0.30 eV for Te on Ca (2+), −0.21 eV for Te on Zn (2+), −0.20 eV for Te on Ca (4+), −0.10 eV for Te on O (5+, spin 1/2), 0.04 eV for the TeO₆ vacancy (5+, spin 1/2), 0.19 eV for Zn on O (2+), 0.57 eV for Te on O (4+), 0.27 eV for the O vacancy (+, spin 1/2), 1.45 eV for interstitial Te (3+, spin 1/2), 1.02 eV for Ca on O (2+), 2.26 eV for Te on O (3+, spin 1/2), 3.88 eV for Te on O (2+), 3.91 eV for O on Zn (2+), 2.76 eV for Te on Zn (+, spin 1/2), 6.73 eV for O on Ca (2+, spin 1), 3.73 eV for Te on Ca (+, spin 1/2), 4.64 eV for O on Zn (+, spin 1/2), 10.44 eV for O on Te (2+), 6.43 eV for O on Ca (+, spin 1/2), 6.86 eV for Te on O (+, spin 1/2) and 9.71 eV for O on Te (+, spin 1/2). Where a defect costs more at a greater charge, by these energies it never takes that charge with the Fermi level in the gap. Around the O vacancy (2+), its nearest Zn (at first 1.93 Å away) moves about 0.5 Å outwards, and its nearest Te (at first 1.93 Å away) moves about 0.25 Å outwards.", "n-type limit: −0.15 eV, counted from the conduction-band bottom into the gap, and so inside the band. Only with the Fermi level there would the Zn vacancy (2−) cost nothing. In a gap this wide, the error in that edge leaves it open whether n-type doping is hindered. This is in the growth that favours n-type doping most, with chemical potentials, counted from the elements at 0 K, of −4.68 eV for Ca, −1.25 eV for Zn, 0.00 eV for Te and −2.03 eV for O, in equilibrium with elemental Te, solid Ca₃TeO₆ (structure by analogy) and solid ZnO from the Materials Project. The limit depends on how stable solid Ca₃TeO₆ really is, for which only a predicted structure was used.", "In that growth, with the Fermi level at the conduction-band bottom, the formation energies, in the order in which the acceptors would pin it, are 0.30 eV for the Zn vacancy (2−), 0.53 eV for the Ca vacancy (2−), 2.59 eV for Zn on Te (4−), 2.73 eV for Ca on Te (4−), 2.85 eV for Zn on Te (3−, spin 1/2), 3.59 eV for Ca on Te (3−, spin 1/2), 2.59 eV for interstitial O (2−), 9.72 eV for the Te vacancy (6−), 9.06 eV for the Te vacancy (5−, spin 1/2), 12.77 eV for O on Te (6−), 4.30 eV for O on Zn (2−), 4.57 eV for O on Ca (2−), 11.75 eV for O on Te (5−, spin 1/2), 5.02 eV for Te on O (2−), 5.04 eV for Zn on O (2−), 10.80 eV for O on Te (4−), 10.77 eV for O on Te (3−, spin 1/2), 3.61 eV for interstitial O (−, spin 1/2), 3.65 eV for the Zn vacancy (−, spin 1/2), 4.01 eV for the Ca vacancy (−, spin 1/2), 5.26 eV for Te on O (−, spin 1/2), 5.50 eV for O on Zn (−, spin 1/2), 11.45 eV for O on Te (2−, spin 1), 5.97 eV for O on Ca (−, spin 1/2) and 13.43 eV for O on Te (−, spin 1/2). Where a defect costs more at a greater charge, by these energies it never takes that charge with the Fermi level in the gap. Around the Zn vacancy (2−), its 4 nearest O (at first 1.93 Å away) move about 0.05 Å outwards.", "HSE06 often falls short in a gap this wide. DD-RSH-CAM, a hybrid whose exact exchange follows the crystal's screening in r²SCAN, puts the band edges 6.0 eV apart, by our DFT code and without spin–orbit coupling. In oxides that is often 0.5 eV or more too wide. With its edges in place of HSE06's, the same defects would give a p-type limit of 2.19 eV and an n-type limit of 0.33 eV. In our tests on four oxides and nitrides, published n-type limits lay within about 0.2 eV of DD-RSH-CAM's, and three p-type ones between the two hybrids'.", "O on Ca (4+), O on Ca (3+), O on Zn (4+), O on Zn (3+), O on Te (4+), O on Te (3+), Te on O (8+), Te on O (7+) and Te on Ca (3+) are left out, since each doesn't hold that charge here, and takes electrons from the valence band or from distant atoms. O on Ca (4−), O on Ca (3−), O on Zn (4−), O on Zn (3−), O on Te (8−), O on Te (7−), Ca on O (2−), Ca on O (−), Zn on O (4−), Zn on O (−), Zn on O (3−), Te on O (4−) and Te on O (3−) are left out, since each doesn't hold that charge here, and gives electrons to the conduction band or to distant atoms. Whether a defect holds a charge was tested only in PBEsol or r²SCAN, so a state that is left out might be held with the Fermi level between r²SCAN's band edge and HSE06's. The n-type limit lies beyond r²SCAN's own band edge, so such a state could pin the Fermi level sooner. One of the runs for each of O on Ca (2−), O on Ca (4−), O on Te (6−) and O on Te (8−) gave no usable energy, so a cheaper form may have been missed. A hole or an electron in a wide orbital that is made of a band's own states is taken to move with that band's edge from r²SCAN to HSE06. The formation energies above include that change, which is 1.77 eV for O on Ca (2+, spin 1), 0.88 eV for O on Ca (+, spin 1/2), 0.35 eV for Te on Ca (+, spin 1/2), 0.88 eV for the Ca vacancy (−, spin 1/2) and 0.88 eV for the Zn vacancy (−, spin 1/2)."]}, "run_times": {"this_property": ["Our DFT code, r²SCAN single point (80 atoms, 3×3×3 k-mesh): 11 s on 16 vCPUs (AMD EPYC).", "Our DFT code, HSE06 single point (80 atoms, 2×2×2 k-mesh): 2.8 min on 32 vCPUs (AMD EPYC).", "Our DFT code, r²SCAN single point with band energies (80 atoms, 3×3×3 k-mesh, bands at 4 k-points): 17 s on 16 vCPUs (AMD EPYC).", "Our DFT code, r²SCAN DFPT Γ-point phonons, permittivity and Born charges with their ground state (80 atoms, 3×3×3 k-mesh, further k-points of its own for the field's response): 24 min on 16 vCPUs (Intel Xeon).", "pydefect, finite-size charge corrections, 186 runs: 1 to 3 s each on 4 vCPUs, summing to 6.8 min.", "Our DFT code, r²SCAN DFPT permittivity and Born charges with their ground state (80 atoms, 3×3×3 k-mesh, further k-points of its own for the field's response): 63 s on 16 vCPUs (AMD EPYC).", "Our DFT code, RPA@r²SCAN dielectric matrix at one q-point with its ground state (80 atoms, 1 k-point, 4,148 empty bands, 100 eV screening cutoff): 8.2 min on 16 vCPUs (Intel Xeon).", "Our DFT code, DD-RSH-CAM single point (80 atoms, 2×2×2 k-mesh): 6.9 min on 32 vCPUs (Intel Xeon).", "Its runs, timed or not, include those on the perfect crystal, and any on an element, but not those behind its hull of competing phases."]}}